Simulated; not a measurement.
{"formula": "Ba2HoNbO6", "space_group": "Fm-3m", "property": "refractive index and optical absorption", "method": {"name": "r²SCAN by independent particles, moved to HSE06's gap, without excitons, local fields, phonons or spin–orbit coupling", "program": "our DFT code", "known_error": "We have no test with 4f electrons held in the core, and in our tests on 54 other crystals with direct gaps over 1.2 eV, it missed the refractive index measured below the gap by 3% on average."}, "notes": ["The 4f electrons of Ho are held in the core, so every transition from or to them is missing, and the real crystal can absorb light below these onsets.", "The onsets share the error of HSE06's gap. In our tests on 35 oxides of early transition metals to which it gave over 4 eV, HSE06's gap was always wider than the measured one, mostly an edge of absorption, by 1.0 eV on average.", "The remaining notes are on the crystal's structure and ground state.", "Ho is calculated as trivalent, with its 4f electrons held in the core, so their moment and levels are left out. Its PAW file is pslibrary's, regenerated with an added f projector that was set by agreement with VASP.", "The gap in r²SCAN is usually too narrow, but the 4f levels that are left out, above all Pr's and Tb's, can really lie inside a wide gap, and make the real one narrower still."], "values": {"refractive_index_at_long_wavelengths": 2.06, "electronic_permittivity": 4.23, "refractive_index_at_589_nm": 2.1, "abbe_number": 31, "onset_of_direct_absorption_at_1_per_μm_eV": 4.72, "onset_above_band_gap_eV": 0.22, "onset_of_direct_absorption_at_10_per_μm_eV": 4.92, "direct_absorption_at_589_nm_per_μm": 0, "efficiency_of_an_ideal_solar_cell_0.5_μm_thick_by_direct_absorption_percent": 0.0}, "structure": {"cell": {"a": 8.438}, "sites": [["Ba", "8c", 0.25, 0.25, 0.25], ["Ho", "4a", 0, 0, 0], ["Nb", "4b", 0.5, 0.5, 0.5], ["O", "24e", 0.2634, 0, 0]], "relaxed_in": "r²SCAN", "starting_structure": "a calculated one from the Materials Project"}, "ground_state": {"method": "r²SCAN", "program": "our DFT code", "energy_above_hull_meV_per_atom": 0, "magnetic_order_without_4f_moments": "none"}, "notes_on_the_results": {"notes": ["Every transition is moved up by 0.97 eV, which makes the least direct gap 4.49 eV, as in HSE06. That is also its band gap.", "The transition across r²SCAN's least direct gap, at Γ, is forbidden or nearly so: its Kane energy 2|p|²/m is under 0.01 eV. The first transition at that point whose mean Kane energy is 1 eV or more lies 0.22 eV higher.", "Up to 11 eV, the mean ε₂, smoothed, has peaks of 6.6 at 6.2 eV and 6.2 at 9.5 eV."]}, "run_times": {"this_property": ["Our DFT code, HSE06 single point (10 atoms, 4×4×4 k-mesh): 9 s on 16 vCPUs (AMD EPYC).", "Our DFT code, r²SCAN single point with independent-particle optics, 2 runs (10 atoms, 5×5×5 k-mesh): 6 s (1 k-point for the optics, 39 empty bands) and 97 s (52 empty bands) on 4 vCPUs (AMD EPYC).", "Together these used 9.3 vCPU-minutes."]}}